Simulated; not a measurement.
{"material": "amorphous TiO₂", "defect": "interstitial Cu", "method": "These results are calculated by density functional theory, in the hybrid HSE06 unless a key names another functional. The film is modelled by 6 periodic cells, with no surface, which were chosen from 8 for a low energy and a wide gap. First the learned potential PET-MAD-S 1.6 quenched them from the melt at about 50 K/ps, with springs to keep hot anions from pairing. r²SCAN then aged each by keeping whichever of over 100 local disturbances lowered it, and r²SCAN+rVV10 relaxed it to zero stress. Plain r²SCAN then relaxed its atoms once more. Each site is a random hollow of a cell. The film only relaxes about the defect, and isn't melted or annealed with it, so an impurity that was there during growth may be bonded otherwise. The search can move the defect by a bond or more, and to another place at each charge. Our plane-wave PAW DFT code relaxed each charge at fixed volume and spin, first in r²SCAN (500 eV) from distorted starts and from the neighbouring charges' structures, and then in HSE06 (450 eV) from the best of those, at Γ. Spin–orbit coupling and zero-point motion are left out. Charged cells have Kumagai and Oba's correction, and vertical levels that of Gake et al., both in our own code, with the film's dielectric constants from perturbation theory in r²SCAN, at Γ in one to three of its cells.", "known_error": "In our tests, mostly on vacancies, H and main-group guests in oxides and nitrides, a site's thermodynamic level in HSE06 moved by 0.05 eV in VASP at the same structures (root mean square), by 0.2 in a cell four times as large, and by 0.2 with 60% more starts, which moved a mean of six sites by 0.1. Most hardly moved, and a few by 1 eV or more. Those starts moved HSE06's vertical levels by 0.4 eV, and formation energies in both HSE06 and r²SCAN by 0.2, apart from two sites in Si₃N₄. Where we compared them, HSE06's gaps of such cells lay from about 1.5 eV under measured ones (SiO₂ and AlN) to about 1 over (Nb₂O₅), so whether a level near an edge is in a real film's gap isn't settled.", "check_against_measurements": "In HSE06, eleven vertical levels in amorphous oxides were 0.9 eV from measured absorption, photoemission and detrapping energies (root mean square), which misses our bar of 0.6, though an absorption also has the attraction that these leave out. The error in a change was 1.2 eV, against 2.1 for predicting none. HSE06's thermodynamic levels in two silicate glasses failed against redox potentials in melts: under 80% of pairs were in order, and changes were worse than predicting none. A melt compensates each charge and these cells don't, and the errors follow the defect's charge, by about 1 eV for each unit.", "definitions": "A level is the Fermi level at which two relaxed charges are equal in energy, whatever barrier lies between them. A vertical level keeps the atoms of its first charge, and has no attraction between electron and hole. Each method's edges are its own highest filled and lowest empty levels of the same cell with nothing added. They can be tail states, and they and the film's own traps can lie on the miscoordinated atoms that a fast quench leaves. U is the level at which a charge gains an electron less that at which it loses one. It is given only at sites where every carrier is on or beside the defect, and the spin on the Cu changes in both steps with no bond between anions made or broken, so its mean needn't be the difference of the mean levels. A carrier counts as spread if under about half of it lies in a sphere of 15 atoms' volume. So small a cell can't hold a shallow, hydrogen-like state. A state with no unpaired electron is spin-restricted. Each method has its own state of each charge, which is the lowest that it found, except that one with a spread carrier has to be 0.7 eV lower to count, and one with a carrier trapped elsewhere 0.5 eV. Charges that weren't tried can be lower, as the film itself can trap further carriers. A bond is any contact within 0.45 Å of the covalent radii's sum that no third atom bridges at over 80°. Formation energies have the Fermi level at the method's own valence edge, and exchange atoms with fcc Cu. They leave out what the glass itself gained, where undoing the defect shows a gain. If the Cu held all the change, its formal valence would be the charge. An atom's spin or share is that in its Voronoi cell.", "charges_tried": ["+3", "+2", "+1", "0", "−1"], "site": "1 of 6", "place_angstrom": [2.09, 0.65, 0.68], "the_host_cells_atoms_by_number_of_bonds_in_r2scan": {"O": {"2": 14, "3": 55, "4": 3}, "Ti": {"4": 1, "5": 11, "6": 22, "7": 2}}, "structure_before_relaxing_made_from_the_r2scan_host": {"lattice_angstrom": [[10.664, 0.099, 0.021], [0.099, 10.546, 0.112], [0.021, 0.118, 11.075]], "positions_angstrom": {"O1": [8.8, 3.4, 10.56], "O2": [9.72, 7.33, 10.16], "O3": [4.75, 6.49, 8.78], "O4": [3.1, 1.81, 10.62], "O5": [5.94, 9.86, 2.09], "O6": [5.13, 2.06, 8.07], "O7": [6.82, 10.5, 8.27], "O8": [3.29, 4.92, 2.75], "O9": [7.16, 10.32, 5.16], "O10": [10.29, 5.09, 1.02], "O11": [1.79, 2.48, 8.04], "O12": [2.86, 7.14, 7.31], "O13": [4.77, 0.85, 5.67], "O14": [10.26, 10.37, 5.11], "O15": [7.7, 7.9, 4.35], "O16": [4.46, 7.49, 2.28], "O17": [3.17, 9.18, 0.49], "O18": [6.52, 1.99, 11.0], "O19": [8.03, 10.03, 11.21], "O20": [10.56, 7.24, 7.83], "O21": [1.97, 7.42, 9.89], "O22": [2.68, 9.36, 2.98], "O23": [3.44, 0.05, 8.22], "O24": [3.84, 6.53, 4.94], "O25": [1.55, 10.35, 9.68], "O26": [4.18, 1.03, 3.21], "O27": [5.15, 9.0, 4.48], "O28": [8.65, 10.0, 3.05], "O29": [1.54, 6.83, 1.8], "O30": [9.84, 3.79, 7.91], "O31": [1.67, 1.27, 3.7], "O32": [7.6, 3.96, 4.65], "O33": [9.68, 2.14, 3.57], "O34": [9.09, 7.87, 1.73], "O35": [2.23, 4.7, 11.14], "O36": [9.08, 6.11, 3.54], "O37": [8.79, 5.57, 6.03], "O38": [9.51, 9.46, 8.94], "O39": [1.17, 9.17, 7.6], "O40": [0.3, 9.16, 2.86], "O41": [4.83, 3.27, 4.34], "O42": [8.1, 3.45, 1.87], "O43": [4.47, 4.78, 6.66], "O44": [0.3, 9.07, 0.34], "O45": [8.47, 1.62, 6.17], "O46": [6.2, 7.94, 11.08], "O47": [2.41, 3.32, 5.16], "O48": [3.74, 4.14, 9.2], "O49": [6.92, 1.63, 3.42], "O50": [5.19, 10.28, 10.47], "O51": [0.47, 2.68, 10.43], "O52": [5.61, 3.86, 1.54], "O53": [7.49, 5.64, 0.33], "O54": [6.21, 4.44, 9.73], "O55": [10.56, 7.53, 4.98], "O56": [2.18, 8.62, 5.2], "O57": [6.32, 6.72, 5.97], "O58": [9.71, 1.13, 1.04], "O59": [5.24, 8.75, 7.02], "O60": [1.5, 4.92, 8.7], "O61": [6.12, 5.5, 3.34], "O62": [4.41, 6.05, 11.19], "O63": [0.78, 4.79, 3.56], "O64": [0.85, 3.05, 1.94], "O65": [8.29, 8.88, 6.92], "O66": [8.31, 1.38, 9.09], "O67": [10.45, 3.67, 5.52], "O68": [1.2, 5.61, 6.14], "O69": [10.38, 1.09, 7.86], "O70": [7.39, 6.85, 8.74], "O71": [2.15, 0.57, 5.9], "O72": [7.06, 3.81, 7.34], "Ti73": [9.82, 2.92, 1.1], "Ti74": [3.1, 5.91, 9.79], "Ti75": [6.64, 3.42, 3.13], "Ti76": [5.33, 3.8, 8.12], "Ti77": [3.32, 10.65, 10.24], "Ti78": [4.73, 5.55, 1.94], "Ti79": [8.93, 7.76, 8.34], "Ti80": [7.44, 5.97, 4.61], "Ti81": [0.98, 4.05, 7.27], "Ti82": [3.41, 1.68, 4.71], "Ti83": [3.72, 8.1, 3.95], "Ti84": [9.38, 8.11, 3.58], "Ti85": [5.81, 10.7, 3.7], "Ti86": [1.64, 8.59, 1.57], "Ti87": [0.62, 2.85, 3.87], "Ti88": [0.65, 8.61, 9.5], "Ti89": [4.6, 6.89, 6.95], "Ti90": [1.29, 10.05, 4.34], "Ti91": [9.83, 2.5, 9.2], "Ti92": [6.24, 6.41, 10.04], "Ti93": [1.54, 0.41, 7.6], "Ti94": [1.39, 4.95, 1.73], "Ti95": [1.28, 7.54, 6.52], "Ti96": [9.12, 6.42, 0.58], "Ti97": [3.77, 4.58, 4.9], "Ti98": [5.05, 0.29, 7.38], "Ti99": [10.35, 5.62, 4.93], "Ti100": [9.4, 9.91, 1.3], "Ti101": [5.06, 8.83, 0.93], "Ti102": [8.68, 0.77, 4.37], "Ti103": [2.23, 3.2, 9.84], "Ti104": [8.46, 3.6, 6.33], "Ti105": [6.75, 8.65, 5.86], "Ti106": [7.0, 3.58, 0.18], "Ti107": [6.84, 0.49, 10.09], "Ti108": [8.76, 10.77, 7.73], "Cu109": [2.09, 0.65, 0.68]}}, "gap_in_hse06_ev": 4.27, "gap_in_r2scan_ev": 3.01, "levels": [{"charges": "+3/+2", "above_valence_edge_in_hse06_ev": 1.04, "below_conduction_edge_in_hse06_ev": 3.23, "above_valence_edge_in_r2scan_ev": 0.85}, {"charges": "+2/+1", "above_valence_edge_in_hse06_ev": 2.4, "below_conduction_edge_in_hse06_ev": 1.86, "above_valence_edge_in_r2scan_ev": 1.57}, {"charges": "+1/0", "above_valence_edge_in_hse06_ev": 3.46, "below_conduction_edge_in_hse06_ev": 0.81, "above_valence_edge_in_r2scan_ev": 2.81, "notes_on_hse06": ["Here a carrier lies mainly on the film's atoms beyond the defect's first neighbours at charge 0, in a trap that the film has anyway or that the defect made."]}, {"charges": "0/−1", "above_valence_edge_in_hse06_ev": 3.64, "below_conduction_edge_in_hse06_ev": 0.63, "above_valence_edge_in_r2scan_ev": 3.01, "notes_on_hse06": ["Here a carrier lies mainly on the film's atoms beyond the defect's first neighbours at charge 0 and −1, in a trap that the film has anyway or that the defect made."]}], "vertical_levels": [{"from_charge": "+3", "to_charge": "+2", "above_valence_edge_in_hse06_ev": 2.09, "below_conduction_edge_in_hse06_ev": 2.17}, {"from_charge": "+2", "to_charge": "+3", "above_valence_edge_in_hse06_ev": 0.0, "below_conduction_edge_in_hse06_ev": 4.27, "notes_on_hse06": ["Here it lies within the valence band."]}, {"from_charge": "+2", "to_charge": "+1", "above_valence_edge_in_hse06_ev": 4.1, "below_conduction_edge_in_hse06_ev": 0.17}, {"from_charge": "+1", "to_charge": "+2", "above_valence_edge_in_hse06_ev": 0.77, "below_conduction_edge_in_hse06_ev": 3.5}], "u_by_charge_in_hse06_ev": {"+2": 1.36}, "states_in_hse06": [{"charge": "+3", "unpaired_electrons": 0, "carriers": "on or beside the defect", "lowest_of_the_charges_tried_at_fermi_levels": "below 1.04 eV", "formation_energy_in_r2scan_ev": -4.45, "correction_included_in_hse06_ev": 0.86, "bonds_of_the_added_Cu": "O at 1.79, O at 1.81, O at 1.81, O at 1.81 Å", "other_minima": [{"uncorrected_energy_over_this_in_hse06_ev": 0.11, "unpaired_electrons": 0}, {"uncorrected_energy_over_this_in_hse06_ev": 0.13, "unpaired_electrons": 2, "carriers": "some trapped elsewhere in the film"}, {"uncorrected_energy_over_this_in_hse06_ev": 0.39, "unpaired_electrons": 2, "carriers": "some trapped elsewhere in the film"}], "unpaired_electrons_tried_in_either_method": [0, 2], "starts": {"HSE06": 4, "r²SCAN": 16}, "largest_force_ev_per_angstrom": 0.042, "relaxed_positions_of_atoms_that_moved_over_0.15_angstrom": {"O1": [8.79, 3.53, 10.74], "O3": [4.7, 6.66, 8.98], "O7": [6.89, 10.67, 8.28], "O8": [3.11, 4.68, 2.35], "O10": [10.15, 5.0, 1.12], "O11": [1.92, 2.29, 7.86], "O12": [3.17, 7.1, 6.78], "O14": [10.26, 10.46, 4.94], "O18": [6.58, 2.1, 10.91], "O24": [3.77, 6.2, 4.26], "O30": [9.78, 3.58, 7.72], "O33": [9.62, 2.22, 3.34], "O35": [2.05, 4.66, 10.98], "O39": [1.44, 8.98, 7.63], "O41": [4.71, 3.4, 4.38], "O42": [7.94, 3.49, 1.96], "O43": [4.63, 4.86, 6.78], "O44": [0.31, 9.25, 0.29], "O47": [2.38, 3.3, 5.38], "O51": [0.47, 2.27, 10.16], "O56": [2.09, 8.53, 5.06], "O58": [9.86, 1.06, 0.95], "O59": [5.42, 8.85, 7.13], "O60": [1.17, 4.51, 8.6], "O62": [4.44, 6.03, 11.39], "O66": [8.57, 1.33, 9.14], "O69": [10.48, 0.79, 7.44], "O71": [2.23, 0.41, 5.78], "O72": [7.1, 3.71, 7.45], "Ti73": [9.64, 3.0, 1.39], "Ti74": [3.22, 5.87, 10.1], "Ti75": [6.46, 3.43, 3.25], "Ti78": [4.6, 5.62, 2.22], "Ti81": [0.98, 3.75, 7.04], "Ti88": [0.72, 8.39, 9.33], "Ti89": [4.84, 7.04, 7.21], "Ti91": [9.58, 2.79, 9.32], "Ti93": [1.62, 0.36, 7.47], "Ti97": [3.73, 4.63, 5.21], "Ti100": [9.24, 9.81, 1.37], "Ti103": [2.22, 3.24, 9.61], "Ti106": [6.86, 3.69, 0.31], "Ti108": [8.9, 10.71, 7.71], "Cu109": [0.36, 0.43, -0.34]}}, {"charge": "+2", "unpaired_electrons": 1, "carriers": "on or beside the defect", "lowest_of_the_charges_tried_at_fermi_levels": "above 1.04 eV and below 2.40 eV", "formation_energy_in_r2scan_ev": -3.61, "correction_included_in_hse06_ev": 0.49, "bonds_of_the_added_Cu": "O at 1.88, O at 1.91, O at 1.91, O at 1.94 Å", "atoms_with_most_spin": [{"atom": "Cu109", "spin": 0.7}], "unpaired_electrons_tried_in_either_method": [1], "starts": {"HSE06": 2, "r²SCAN": 15}, "largest_force_ev_per_angstrom": 0.026, "relaxed_positions_of_atoms_that_moved_over_0.15_angstrom": {"O1": [8.75, 3.56, 10.76], "O3": [4.7, 6.65, 8.97], "O4": [3.02, 1.78, 10.49], "O7": [6.91, 10.67, 8.3], "O8": [3.09, 4.67, 2.33], "O10": [10.15, 5.02, 1.12], "O11": [1.91, 2.28, 7.88], "O12": [3.18, 7.1, 6.76], "O14": [10.27, 10.47, 4.94], "O18": [6.57, 2.1, 10.91], "O24": [3.77, 6.2, 4.24], "O29": [1.49, 6.82, 1.66], "O30": [9.84, 3.64, 7.75], "O33": [9.6, 2.23, 3.37], "O35": [2.03, 4.66, 10.97], "O39": [1.44, 8.96, 7.6], "O41": [4.69, 3.41, 4.39], "O42": [7.91, 3.49, 1.98], "O43": [4.64, 4.86, 6.79], "O47": [2.38, 3.3, 5.41], "O51": [0.45, 2.44, 10.15], "O56": [2.09, 8.52, 5.05], "O59": [5.43, 8.85, 7.13], "O60": [1.38, 4.61, 8.49], "O62": [4.42, 6.02, 11.38], "O66": [8.59, 1.32, 9.15], "O69": [10.5, 0.77, 7.43], "O71": [2.25, 0.4, 5.77], "O72": [7.15, 3.72, 7.5], "Ti73": [9.62, 2.95, 1.4], "Ti74": [3.21, 5.85, 10.09], "Ti75": [6.47, 3.43, 3.26], "Ti78": [4.58, 5.6, 2.22], "Ti81": [1.02, 3.76, 7.02], "Ti88": [0.75, 8.42, 9.36], "Ti89": [4.85, 7.04, 7.2], "Ti91": [9.56, 2.83, 9.34], "Ti93": [1.63, 0.31, 7.48], "Ti97": [3.72, 4.64, 5.23], "Ti100": [9.28, 9.83, 1.35], "Ti103": [2.22, 3.21, 9.59], "Ti106": [6.84, 3.69, 0.32], "Ti108": [8.92, 10.72, 7.73], "Cu109": [0.39, 0.5, -0.34]}}, {"charge": "+1", "unpaired_electrons": 0, "carriers": "on or beside the defect", "lowest_of_the_charges_tried_at_fermi_levels": "above 2.40 eV and below 3.46 eV", "formation_energy_in_r2scan_ev": -2.03, "correction_included_in_hse06_ev": 0.27, "bonds_of_the_added_Cu": "O at 1.88, O at 1.88 Å", "other_minima": [{"uncorrected_energy_over_this_in_hse06_ev": 0.86, "unpaired_electrons": 0}], "unpaired_electrons_tried_in_either_method": [0, 2], "starts": {"HSE06": 3, "r²SCAN": 13}, "largest_force_ev_per_angstrom": 0.019, "relaxed_positions_of_atoms_that_moved_over_0.15_angstrom": {"O6": [5.03, 2.13, 7.94], "O26": [4.11, 1.2, 3.2], "O41": [4.66, 3.32, 4.48], "O47": [2.36, 3.33, 5.48], "O60": [1.51, 4.78, 8.61], "Ti75": [6.77, 3.45, 3.05], "Ti81": [1.03, 3.94, 7.15], "Ti97": [3.67, 4.63, 5.07], "Cu109": [3.59, 1.64, 1.45]}}, {"charge": "0", "unpaired_electrons": 1, "carriers": "some trapped elsewhere in the film", "lowest_of_the_charges_tried_at_fermi_levels": "above 3.46 eV and below 3.64 eV", "formation_energy_in_r2scan_ev": 0.78, "bonds_of_the_added_Cu": "O at 1.87, O at 1.87 Å", "atoms_with_most_spin": [{"atom": "Ti74", "spin": 0.82, "from_the_added_atom_angstrom": 5.0, "bonds": "O at 1.95, O at 2.01, O at 2.06, O at 2.08, O at 2.10, O at 2.23 Å"}], "unpaired_electrons_tried_in_either_method": [1], "starts": {"HSE06": 4, "r²SCAN": 13}, "largest_force_ev_per_angstrom": 0.018, "relaxed_positions_of_atoms_that_moved_over_0.15_angstrom": {"O6": [5.09, 2.11, 7.89], "O26": [4.12, 1.2, 3.19], "O41": [4.58, 3.34, 4.49], "O47": [2.32, 3.3, 5.49], "O48": [3.83, 4.04, 9.27], "O60": [1.57, 4.81, 8.6], "Ti73": [9.91, 2.91, 0.96], "Ti75": [6.81, 3.45, 3.01], "Ti81": [1.04, 3.92, 7.15], "Ti97": [3.61, 4.64, 5.11], "Cu109": [3.61, 1.65, 1.45]}}, {"charge": "−1", "unpaired_electrons": 2, "carriers": "some trapped elsewhere in the film", "lowest_of_the_charges_tried_at_fermi_levels": "above 3.64 eV", "formation_energy_in_r2scan_ev": 3.79, "correction_included_in_hse06_ev": -0.17, "bonds_of_the_added_Cu": "O at 1.87, O at 1.88 Å", "atoms_with_most_spin": [{"atom": "Ti108", "spin": 0.86, "from_the_added_atom_angstrom": 7.3, "bonds": "O at 1.97, O at 2.04, O at 2.04, O at 2.08, O at 2.15, O at 2.16 Å"}, {"atom": "Ti74", "spin": 0.84, "from_the_added_atom_angstrom": 5.0, "bonds": "O at 1.93, O at 2.03, O at 2.05, O at 2.09, O at 2.11, O at 2.26 Å"}], "other_minima": [{"uncorrected_energy_over_this_in_hse06_ev": 0.57, "unpaired_electrons": 0}], "unpaired_electrons_tried_in_either_method": [0, 2], "starts": {"HSE06": 5, "r²SCAN": 15}, "largest_force_ev_per_angstrom": 0.033, "relaxed_positions_of_atoms_that_moved_over_0.15_angstrom": {"O6": [5.11, 2.09, 7.92], "O8": [3.23, 4.88, 2.5], "O20": [10.51, 7.09, 7.66], "O26": [4.16, 1.22, 3.18], "O41": [4.39, 3.39, 4.53], "O43": [4.36, 4.85, 6.79], "O47": [2.16, 3.21, 5.48], "O60": [1.54, 4.79, 8.56], "O61": [6.23, 5.46, 3.23], "O68": [1.36, 5.54, 6.03], "Ti73": [9.95, 2.92, 0.94], "Ti75": [6.83, 3.46, 2.99], "Ti81": [1.0, 3.88, 7.13], "Ti97": [3.42, 4.69, 5.23], "Ti108": [8.79, 10.65, 7.6], "Cu109": [3.64, 1.68, 1.44]}}]}